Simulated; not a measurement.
{"formula": "C12H7Cl3", "space_group": "Cc", "property": "effective masses", "method": {"name": "r²SCAN+rVV10 without spin–orbit coupling or phonons, as the bare bands' conductivity masses, averaged over each edge's carriers at 300 K", "program": "The DFT code and BoltzTraP2 26.3.1"}, "notes": ["A carrier's mass is the harmonic mean over directions.", "The distance to the next band is the least at one k-point, among the states within 0.1 eV of the edge.", "Values are capped at 50 mₑ. A heavier mass is only rough, and the interpolation's noise can make it far too light.", "Coordinates of k are in the reciprocal axes of the conventional cell.", "The remaining notes are on the crystal's structure and ground state.", "In a crystal of molecules, the gap in r²SCAN+rVV10 was typically 35 to 45% narrower than by G₀W₀ in our tests."], "caution": "Some of these results are doubtful; see the notes after them.", "structure": {"cell": {"a": 3.788, "b": 17.282, "c": 15.627, "beta": 94.41}, "sites": [["C", "4a", 0, 0.0005, 0], ["C", "4a", 0.047, 0.0589, 0.0607], ["C", "4a", 0.105, 0.0139, 0.9183], ["C", "4a", 0.1321, 0.2665, 0.1016], ["C", "4a", 0.1683, 0.3158, 0.1726], ["C", "4a", 0.1913, 0.1306, 0.0407], ["C", "4a", 0.2423, 0.189, 0.1097], ["C", "4a", 0.2569, 0.0836, 0.8968], ["C", "4a", 0.2959, 0.142, 0.9578], ["C", "4a", 0.3191, 0.29, 0.2512], ["C", "4a", 0.3975, 0.1649, 0.1894], ["C", "4a", 0.4377, 0.2144, 0.2592], ["H", "4a", 0.0602, 0.3061, 0.8199], ["H", "4a", 0.3448, 0.0915, 0.8331], ["H", "4a", 0.3441, 0.3295, 0.3051], ["H", "4a", 0.3819, 0.4459, 0.0158], ["H", "4a", 0.4182, 0.1961, 0.9413], ["H", "4a", 0.4878, 0.1055, 0.1961], ["H", "4a", 0.4648, 0.4513, 0.6247], ["Cl", "4a", 0.0184, 0.4103, 0.1653], ["Cl", "4a", 0.047, 0.0583, 0.3412], ["Cl", "4a", 0.4367, 0.1979, 0.5059]], "relaxed_in": "r²SCAN+rVV10", "starting_structure": "a measured one from the Crystallography Open Database"}, "values": {"electron_mass_mₑ": 6.7, "electron_masses_by_direction_mₑ": {"at 2° from a": 3.0, "at 2° from the normal to the ab plane": 11, "along b": "over 50"}, "electron_density_of_states_mass_mₑ": 6.4, "effective_density_of_conduction_states_at_300_K_per_cm3": 4.1e+20, "conduction_bottom_at": "near k = (0.51, 0, 0.09)", "distance_to_the_next_conduction_band_eV": 0.0, "hole_mass_mₑ": 3.7, "hole_masses_by_direction_mₑ": {"along a": 1.3, "normal to the ab plane": 24, "along b": "over 50"}, "hole_density_of_states_mass_mₑ": 6.8, "effective_density_of_valence_states_at_300_K_per_cm3": 4.4e+20, "valence_top_at": "Γ", "distance_to_the_next_valence_band_eV": 0.0}, "ground_state": {"method": "r²SCAN+rVV10", "program": "dft", "energy_above_hull_meV_per_atom": 190, "magnetic_order": "none"}, "notes_on_the_results": {"notes": ["Electrons, whose edge lies at a point near k = (0.51, 0, 0.09): 2.97 mₑ at 2° from a, 11.0 at 2° from the normal to the ab plane and 57 along b, with a harmonic mean of 6.74. Their density-of-states mass, with all bands and valleys, is 6.45 mₑ. At the edge's own wavevector, the next band lies 0.09 eV higher. Among the states within 0.1 eV of the edge, that vertical distance falls to zero.", "Holes, whose edge lies at Γ: 1.32 mₑ along a, 23.5 normal to the ab plane and 260 along b, with a harmonic mean of 3.74. Their density-of-states mass, with all bands and valleys, is 6.79 mₑ. At the edge's own wavevector, the next band lies 0.05 eV lower. Among the states within 0.1 eV of the edge, that vertical distance falls to zero.", "HSE06 puts the valence top at zone-boundary point k = (0, 1, 0), so the holes' masses may differ from these."], "on_the_method": {"known_error": "We have no test on crystals of molecules or on bands as narrow as its electrons' and holes', whose masses depend strongly on the functional, and whose real carriers often hop as small polarons."}}, "run_times": {"this_property": ["r²SCAN+rVV10 single point with band energies, 6 runs (44 atoms, 20 k-points): from 8 s (bands at 12 k-points) to 2.5 min (bands at 320 k-points) on 16 vCPUs, summing to 5.8 min.", "BoltzTraP2, band interpolation and Boltzmann transport (44 atoms, 4 bands, 203 irreducible k-points): 2 s on 4 vCPUs (AMD EPYC).", "Together these used 93 vCPU-minutes."]}}